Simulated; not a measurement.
{"formula": "InSb", "space_group": "Cmcm", "property": "surface energy and work function", "of": {"face": "(0 0 1)", "termination": "Sb, with In at 0.24 Å beneath it as cut"}, "method": {"name": "r²SCAN+rVV10 on a slab", "program": "dft", "known_error": "In our r²SCAN tests, work functions were 0.2 eV too low on average and up to 0.7 (37 faces of 16 crystals), and five elements' mean surface energies within 21% of measurement; compounds' are untested."}, "notes": ["The surface stress is rough: in our test on one face of a metal, it went from 0.8 to 1.9 N/m with the mesh and the thickness.", "The cut breaks 5.4 In–In (3.33 Å) and 5.4 Sb–Sb (2.88 Å) bonds per nm², for the two new faces together.", "The slab is bare and stoichiometric. A learned potential (PET-OMat) chose its cut and starting positions, from which r²SCAN+rVV10 relaxed it, with its middle held. A reconstruction may have been missed, and no other thickness was tried.", "The values leave out spin–orbit coupling.", "The remaining notes are on the crystal's structure and ground state.", "A real form can lie above another if it is made at high pressure or temperature. DFT can also misrank two forms, as r²SCAN puts rutile above anatase, and hcp Co above bcc."], "values": {"surface_energy_J_per_m2": 0.46, "work_function_eV": 4.64, "tensile_surface_stress_averaged_over_directions_N_per_m": 2.6, "outer_atoms_move_out_from_slab_middle_A": {"Sb": 0.26}}, "measured": ["Measured on InSb (zinc blende, F-43m): work function 4.77 eV."], "structure": {"cell": {"a": 6.008, "b": 6.187, "c": 18.036}, "sites": [["In", "4c", 0, 0.0574, 0.25], ["In", "8f", 0, 0.4291, 0.0891], ["Sb", "4c", 0, 0.5546, 0.25], ["Sb", "8f", 0, 0.0707, 0.576]], "relaxed_in": "r²SCAN+rVV10", "starting_structure": "a calculated one from the Materials Project", "slab": {"atoms": 12, "thickness_A": 18.0, "surface_cell": {"a": 4.31, "b": 4.31, "gamma": 91.7}}}, "ground_state": {"method": "r²SCAN+rVV10", "program": "dft", "energy_above_hull_meV_per_atom": 136, "magnetic_order": "none"}, "notes_on_the_results": {"notes": ["Another cut of this face gives 0.46 J/m², as the mean of its two sides.", "The remaining notes are on the crystal's structure and ground state.", "The crystal lies 136 meV per atom above another structure of this formula, a measured one (COD 9008853) in space group F-43m."]}, "run_times": {"this_property": ["The learned potential PET-OMat, first guess at the structure, which DFT may not use (12 atoms): 9 s on 4 vCPUs (Intel Xeon).", "The learned potential PET-OMat, screening and relaxations of candidate slabs, 3 runs (at most 112 atoms): from 89 s (1 face) to 4.3 min (13 faces) on 16 vCPUs, summing to 7.7 min.", "r²SCAN+rVV10 relaxation in a fixed cell (12 atoms, 81 k-points, cell with vacuum, 7 steps): 4 s on one H100 GPU.", "r²SCAN+rVV10 relaxation in a fixed cell (12 atoms, 81 k-points, cell with vacuum, 6 steps): 27 s on 16 vCPUs (Intel Xeon).", "r²SCAN+rVV10 single point, 4 runs (12 atoms): from 36 s (676 k-points) to 89 s (567 k-points) on 4 vCPUs, summing to 4.3 min.", "r²SCAN+rVV10 relaxation in a fixed cell, 2 runs (cell with vacuum): 40 s (48 atoms, 12 k-points, 6 steps) and 2.4 min (36 atoms, 18 k-points, 7 steps) on 16 vCPUs.", "r²SCAN+rVV10 single point, 2 runs: 33 s (12 atoms, 624 k-points) and 86 s (36 atoms, 39 k-points, cell with vacuum) on 16 vCPUs (Intel Xeon).", "r²SCAN+rVV10 single point (48 atoms, 27 k-points, cell with vacuum): 11 min on 4 vCPUs (AMD EPYC 7571).", "Together these used 4.5 vCPU-hours and 4 s of an H100.", "These runs were for 4 cuts of its faces together."]}}